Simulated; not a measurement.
{"material": "amorphous SiO₂/largely crystalline HfO₂ with an oxide layer of 75% Yb and 25% In", "family": "dipole layers between amorphous silica and largely crystalline hafnia", "design": {"dopant": "Yb", "codopant": "In", "share": 25}, "added_cations_1e14_per_cm2": {"In": 1.81, "Yb": 5.44}, "method": "Learned potentials made this structure. NEP89 quenched the two films, and PET-MAD relaxed them, and then, with every mass set to 25 u, melted the middle of the stack at 5000 K, held it at 3200 K for 4.5 ps, cooled it to 1400 K in 9 ps and then to 100 K, and relaxed it. r²SCAN in VASP at 420 eV (PAW, Γ point, dipole correction) then relaxed it for up to 12 steps, towards 0.12 eV/Å. Atoms tagged 0 stayed where the potentials put them, and those tagged 2 moved as one body. A threshold shift is the vacuum step of a blank, which is the same stack with a layer of HfO₂, less this stack's. The learned potential is poor for open 4f shells, so it melted Lu in place of Yb, and only the DFT relaxation tells the two apart. There Yb is trivalent, with its 4f electrons held in the core, so their levels are left out of the gap. Our DFT code has no PAW file of Eu, Gd or Yb with 4f in the core, so VASP calculated these cells. The undoped ones are our DFT code's.", "check_against_measurements": "This method missed its check: for six elements, differences between mean shifts were 0.32 V off, where 0.25 was allowed and predicting no change gives 0.44. That supports a large change's direction, and not its size. The other quantities are unchecked. No measured shift was compared for In. No measured shift was compared for Yb.", "limits": "There is no silicon channel, gate metal or fixed charge, and the layer was put at the interface by hand. The potentials have no explicit long-range electrostatics. PET-MAD's energies favour large dipoles more than r²SCAN's do, so it probably exaggerates differences between layers. The slab's free faces can set its gap. The melt's height is fixed by an assumed volume for each oxide, which the added thickness mostly repeats.", "note": "This is one small glass. Its step scatters from glass to glass by 0.6 to 1.2 V, depending on the layer, so only the mean of many is a prediction. A state's shares are of its weight inside VASP's PAW spheres, and another division would give other shares.", "zero_of_the_shifts": "The blank only adds HfO₂ to HfO₂, which should shift nothing, yet its vacuum step lies 0.26 ± 0.05 V from that of the stack with no layer, for an unknown cause. So the zero of these shifts is unsure by about that much, and those from the blank were mostly more negative than the measured ones. This layer's mean shift is negative from the blank and positive from the stack with no layer, so the calculation doesn't show which way it moves a threshold.", "threshold_shift_of_all_cells_V": {"mean": -0.165, "standard_error": 0.072, "cells": 125, "mean_from_the_stack_with_no_layer": 0.103}, "r2SCAN": {"vacuum_step_hafnia_less_silica_eV": -1.163, "slab_gap_eV": 3.95, "highest_filled_state_shares": {"O": 0.91, "Si": 0.0, "Hf": 0.0, "Yb": 0.09, "In": 0.0}, "lowest_empty_state_shares": {"O": 0.32, "Si": 0.01, "Hf": 0.25, "Yb": 0.11, "In": 0.31}, "threshold_shift_V": 0.709, "largest_force_left_eV_per_angstrom": 0.296, "dopants": {"In": {"effective_coordination_number": 4.93, "oxygen_bond_angstrom": 2.194, "share_of_its_oxygens_on_Si": 0.42, "share_of_its_oxygens_on_Hf": 0.67}, "Yb": {"effective_coordination_number": 5.44, "oxygen_bond_angstrom": 2.218, "share_of_its_oxygens_on_Si": 0.65, "share_of_its_oxygens_on_Hf": 0.39}}, "Si_O_Si_bridges": 35, "oxygens_on_one_Si": 26, "O_O_bonds": 0}, "structure_from_the_learned_potentials": {"cell_angstrom": [10.5, 10.5, 29.0], "elements": "O O Si Si Si O O O Si O O Si O O Si O Si O Si Si O O O O O Si O Si O O O O Si O Si Si O O Si O O O O Si O O O O O O Si O O Si O O O O O O Si O Si O Si Si O O O Si Si O O O O O O O Hf O O Hf O Hf O Hf Hf O Hf O Hf Hf O O Hf O O O Hf O O O O O O Hf O O Hf O O Hf O O Hf O Hf O Hf O Hf Hf Hf O Hf O Hf O O O Hf O O O O O O O O O Hf O O Hf O O Yb O O O Yb O O O O O In In Yb Yb Yb O Yb O", "tags": "11100011100110011011101000011110000000100010011110101111001111101011100022111121112122111221121122212221122111211111211112212211121212112211111211111111111111111111", "positions_angstrom": [[3.355, 0.587, 10.212], [9.671, 0.445, 10.762], [0.848, 6.244, 11.021], [5.177, 0.056, 6.823], [10.236, 8.836, 7.209], [8.065, 0.122, 8.522], [0.254, 2.179, 12.358], [4.372, 8.752, 10.11], [4.841, 3.529, 13.647], [1.141, 4.42, 7.603], [4.697, 5.555, 5.643], [0.269, 3.252, 11.138], [7.049, 0.958, 15.31], [2.021, 5.082, 5.238], [1.091, 3.98, 6.037], [9.903, 6.936, 11.256], [7.619, 10.01, 18.523], [6.965, 6.523, 6.786], [9.025, 9.954, 9.658], [4.668, 4.183, 9.282], [1.051, 6.241, 9.419], [5.476, 10.496, 8.386], [8.129, 6.684, 9.206], [4.266, 1.364, 6.424], [8.49, 2.088, 6.794], [3.159, 6.142, 5.768], [2.283, 10.496, 5.453], [4.83, 10.282, 9.894], [0.911, 4.706, 11.675], [1.367, 2.61, 10.048], [1.958, 6.992, 11.918], [9.384, 10.019, 6.413], [2.674, 8.983, 5.967], [4.204, 9.258, 6.544], [2.622, 1.268, 6.437], [8.585, 3.684, 6.45], [8.774, 4.814, 7.63], [2.877, 6.382, 7.356], [2.652, 1.78, 9.373], [6.706, 0.15, 6.217], [2.934, 7.616, 5.085], [1.292, 8.655, 6.798], [4.735, 0.466, 14.553], [8.154, 0.487, 6.944], [1.854, 2.555, 5.858], [8.215, 8.86, 10.579], [3.938, 2.737, 9.031], [2.78, 10.231, 13.077], [3.284, 5.056, 9.446], [9.471, 7.399, 7.016], [2.454, 4.812, 17.144], [7.084, 4.106, 5.859], [9.582, 2.012, 15.479], [9.818, 0.831, 12.356], [4.114, 4.915, 13.342], [5.766, 4.252, 10.465], [10.009, 3.853, 5.604], [5.543, 4.683, 8.006], [5.222, 8.771, 15.764], [7.453, 6.428, 11.687], [8.415, 7.258, 10.669], [7.815, 8.9, 13.879], [3.269, 0.969, 14.053], [2.164, 1.002, 7.996], [4.908, 7.851, 14.43], [2.068, 5.464, 8.419], [9.181, 3.623, 10.837], [5.812, 0.255, 11.084], [1.738, 4.414, 15.725], [8.352, 6.4, 7.649], [6.032, 5.204, 6.533], [10.206, 9.215, 8.79], [9.361, 3.276, 22.271], [1.856, 10.136, 21.652], [6.754, 9.184, 19.704], [8.157, 4.757, 13.54], [9.801, 6.606, 18.385], [4.028, 5.103, 16.958], [3.298, 8.537, 22.1], [2.016, 8.353, 16.5], [7.655, 4.367, 20.242], [6.647, 7.374, 16.722], [9.94, 8.62, 23.915], [5.859, 3.667, 20.907], [1.886, 1.541, 23.577], [3.067, 1.5, 21.914], [5.609, 0.229, 16.451], [5.001, 5.641, 21.005], [7.407, 4.288, 11.647], [4.115, 3.318, 22.067], [8.673, 1.357, 22.066], [0.444, 0.043, 19.742], [1.187, 8.584, 19.263], [6.797, 4.692, 22.811], [5.853, 10.487, 21.086], [1.753, 6.168, 17.805], [9.752, 6.97, 22.03], [7.199, 7.683, 23.842], [5.923, 6.556, 22.89], [2.04, 1.703, 20.175], [9.866, 10.111, 21.775], [1.491, 3.492, 21.777], [1.967, 8.588, 23.731], [6.788, 1.869, 21.321], [2.11, 0.969, 15.212], [0.612, 6.863, 23.49], [1.71, 6.752, 21.792], [3.543, 7.916, 20.129], [5.657, 7.237, 19.872], [2.209, 5.021, 20.072], [1.879, 4.967, 23.8], [3.354, 1.528, 18.535], [10.142, 3.637, 18.09], [7.463, 4.032, 17.013], [5.467, 3.756, 17.172], [4.575, 1.962, 16.948], [8.706, 5.18, 22.032], [4.899, 7.553, 18.001], [0.788, 3.35, 19.774], [3.324, 7.536, 14.209], [0.908, 6.544, 19.769], [3.01, 5.113, 22.091], [0.498, 3.325, 23.471], [6.983, 6.347, 18.456], [8.369, 8.479, 22.437], [9.882, 1.36, 23.759], [0.037, 7.366, 16.525], [10.083, 5.011, 20.34], [5.054, 3.437, 19.124], [7.366, 10.273, 22.435], [3.056, 8.423, 18.119], [9.902, 5.15, 23.812], [9.953, 1.762, 20.385], [5.383, 8.328, 21.653], [7.389, 6.91, 21.349], [3.904, 10.191, 17.877], [3.928, 6.703, 23.152], [4.294, 10.46, 22.338], [5.966, 6.654, 14.876], [7.375, 9.222, 17.095], [8.615, 4.925, 18.538], [4.43, 1.091, 20.179], [2.251, 3.367, 18.004], [0.674, 10.21, 23.365], [9.147, 10.063, 18.969], [8.357, 1.156, 13.011], [2.206, 5.684, 13.835], [8.51, 6.835, 15.997], [10.438, 10.21, 13.351], [0.606, 6.987, 14.662], [8.925, 10.421, 14.986], [5.294, 8.533, 13.018], [6.229, 3.079, 12.829], [6.726, 0.81, 18.226], [1.306, 0.874, 18.052], [5.564, 3.527, 15.129], [7.984, 6.832, 13.865], [0.812, 2.338, 16.436], [7.788, 3.037, 14.854], [6.436, 10.47, 13.032], [1.468, 9.211, 14.607], [10.228, 9.233, 16.067], [3.461, 8.559, 11.907], [3.613, 2.432, 13.436]]}, "structure_after_r2SCAN": {"cell_angstrom": [10.5, 10.5, 29.0], "elements": "O O Si Si Si O O O Si O O Si O O Si O Si O Si Si O O O O O Si O Si O O O O Si O Si Si O O Si O O O O Si O O O O O O Si O O Si O O O O O O Si O Si O Si Si O O O Si Si O O O O O O O Hf O O Hf O Hf O Hf Hf O Hf O Hf Hf O O Hf O O O Hf O O O O O O Hf O O Hf O O Hf O O Hf O Hf O Hf O Hf Hf Hf O Hf O Hf O O O Hf O O O O O O O O O Hf O O Hf O O Yb O O O Yb O O O O O In In Yb Yb Yb O Yb O", "tags": "11100011100110011011101000011110000000100010011110101111001111101011100022111121112122111221121122212221122111211111211112212211121212112211111211111111111111111111", "positions_angstrom": [[3.416, 0.605, 10.191], [9.714, 0.387, 10.713], [0.791, 6.145, 10.995], [5.177, 0.056, 6.823], [10.236, 8.836, 7.209], [8.065, 0.122, 8.522], [0.196, 2.075, 12.344], [4.12, 8.639, 9.761], [4.917, 3.015, 13.351], [1.141, 4.42, 7.603], [4.697, 5.555, 5.643], [0.234, 3.108, 11.078], [7.161, 0.467, 15.23], [2.021, 5.082, 5.238], [1.091, 3.98, 6.037], [9.882, 6.877, 11.291], [7.749, 9.323, 18.27], [6.965, 6.523, 6.786], [9.009, 9.912, 9.646], [4.653, 4.19, 9.266], [1.0, 6.204, 9.4], [5.476, 10.496, 8.386], [8.134, 6.701, 9.195], [4.266, 1.364, 6.424], [8.49, 2.088, 6.794], [3.159, 6.142, 5.768], [2.283, 10.496, 5.453], [4.726, 10.136, 9.807], [0.85, 4.588, 11.621], [1.385, 2.528, 10.05], [1.927, 6.841, 11.886], [9.384, 10.019, 6.413], [2.674, 8.983, 5.967], [4.204, 9.258, 6.544], [2.622, 1.268, 6.437], [8.585, 3.684, 6.45], [8.774, 4.814, 7.63], [2.877, 6.382, 7.356], [2.678, 1.759, 9.36], [6.706, 0.15, 6.217], [2.934, 7.616, 5.085], [1.292, 8.655, 6.798], [4.894, -0.135, 14.319], [8.154, 0.487, 6.944], [1.854, 2.555, 5.858], [8.21, 8.813, 10.61], [3.899, 2.774, 8.974], [2.916, 9.65, 12.836], [3.278, 5.089, 9.467], [9.471, 7.399, 7.016], [2.601, 4.245, 16.836], [7.084, 4.106, 5.859], [9.697, 1.546, 15.204], [9.874, 0.645, 12.324], [4.072, 4.337, 13.05], [5.744, 4.252, 10.439], [10.009, 3.853, 5.604], [5.543, 4.683, 8.006], [5.388, 8.177, 15.459], [7.507, 6.23, 11.648], [8.387, 7.19, 10.686], [8.064, 8.428, 13.728], [3.443, 0.386, 13.792], [2.164, 1.002, 7.996], [5.089, 7.216, 14.148], [2.068, 5.464, 8.419], [9.19, 3.459, 10.651], [5.719, -0.229, 11.074], [1.865, 3.942, 15.406], [8.352, 6.4, 7.649], [6.032, 5.204, 6.533], [10.206, 9.215, 8.79], [9.477, 2.62, 21.883], [1.972, 9.481, 21.264], [6.983, 8.417, 19.443], [8.352, 4.334, 13.322], [9.925, 6.019, 18.116], [4.176, 4.534, 16.702], [3.414, 7.881, 21.712], [2.155, 7.695, 16.103], [7.778, 3.708, 19.869], [6.768, 6.778, 16.41], [10.056, 7.965, 23.527], [5.989, 3.01, 20.565], [2.002, 0.886, 23.189], [3.183, 0.844, 21.526], [5.723, -0.399, 16.223], [5.119, 4.985, 20.652], [7.44, 4.111, 11.5], [4.231, 2.663, 21.679], [8.789, 0.702, 21.678], [0.587, -0.585, 19.375], [1.299, 7.958, 18.839], [6.913, 4.037, 22.423], [5.979, 9.854, 20.678], [1.893, 5.593, 17.507], [9.868, 6.315, 21.642], [7.315, 7.028, 23.454], [6.039, 5.901, 22.502], [2.152, 1.074, 19.812], [9.982, 9.456, 21.388], [1.607, 2.837, 21.389], [2.083, 7.932, 23.343], [6.892, 1.222, 20.992], [2.28, 0.424, 14.943], [0.729, 6.207, 23.102], [1.826, 6.096, 21.404], [3.621, 7.246, 19.763], [5.772, 6.572, 19.519], [2.324, 4.363, 19.698], [1.995, 4.312, 23.412], [3.472, 0.931, 18.193], [10.267, 3.063, 17.747], [7.589, 3.413, 16.692], [5.606, 3.168, 16.858], [4.757, 1.349, 16.681], [8.822, 4.524, 21.644], [5.051, 7.025, 17.68], [0.878, 2.695, 19.412], [3.502, 6.923, 13.943], [1.038, 5.899, 19.449], [3.126, 4.457, 21.703], [0.614, 2.669, 23.083], [7.054, 5.673, 18.111], [8.485, 7.824, 22.049], [9.998, 0.704, 23.371], [0.177, 6.855, 16.334], [10.21, 4.367, 19.994], [5.164, 2.819, 18.795], [7.482, 9.618, 22.047], [3.169, 7.786, 17.755], [10.018, 4.495, 23.424], [10.075, 1.112, 20.014], [5.499, 7.672, 21.265], [7.508, 6.234, 20.994], [3.951, 9.583, 17.544], [4.044, 6.048, 22.764], [4.41, 9.805, 21.95], [6.162, 6.048, 14.6], [7.492, 8.652, 16.792], [8.731, 4.323, 18.189], [4.521, 0.47, 19.836], [2.375, 2.765, 17.623], [0.79, 9.554, 22.977], [9.296, 9.43, 18.618], [8.373, 0.803, 12.952], [2.243, 5.203, 13.573], [8.674, 6.272, 15.865], [10.546, 9.967, 13.209], [0.461, 6.468, 14.351], [9.035, 9.961, 14.91], [5.489, 7.957, 12.764], [6.347, 2.758, 12.535], [6.739, 0.076, 18.18], [1.387, 0.307, 17.718], [5.627, 2.981, 14.837], [8.544, 6.395, 13.732], [0.964, 1.78, 16.099], [7.888, 2.519, 14.527], [6.597, 9.876, 12.872], [1.51, 8.655, 14.246], [10.388, 8.704, 15.829], [3.682, 8.066, 11.649], [3.804, 1.816, 13.124]]}, "run_times": ["melt and quench of 2 cells with the learned potential PET-MAD, 64 runs (164 atoms): 4,088 to 6,541 s each on 4 vCPUs (AMD EPYC).", "r²SCAN relaxation in VASP, 127 runs (164 atoms): 902 to 9,894 s each on 16 vCPUs (AMD EPYC, Intel Xeon).", "HSE06 single point in VASP, 4 runs (164 atoms): 1,234 to 2,274 s each on 16 vCPUs (AMD EPYC).", "r²SCAN relaxation in VASP, with no result as it passed its time limit: 24,004 s on 16 vCPUs (AMD EPYC)."]}